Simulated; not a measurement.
{"formula": "YOF", "space_group": "Pnma", "property": "shifts of the vibrations at Γ with pressure", "method": {"name": "harmonic modes at Γ, from force constants by perturbation theory in r²SCAN, in cells with 2% less and more volume, with the shape and atoms relaxed", "program": "The DFT code, with our own scripts for the modes and their slopes", "known_error": "In our tests on 14 insulators without moments, half of 62 measured slopes, all under 10 cm⁻¹ per GPa, were met within 0.4, and nine in ten within 1.1."}, "notes": ["A Grüneisen parameter is −d ln ν/d ln V, and a slope is that times the frequency over the bulk modulus, both at zero pressure and 0 K.", "In our tests, two codes' Grüneisen parameters differed by up to 0.15 for lines above 170 cm⁻¹, and mostly by up to 0.4 for those from 90 to 150, and none under 90 was compared. For a line near 90 cm⁻¹ that pressure softens fast, they were −5.9 and −4.4.", "Polar modes are taken at their transverse frequencies.", "The remaining notes are on the crystal's structure and ground state.", "The gap in r²SCAN is typically 20 to 30% too narrow, by our tests."], "structure": {"cell": {"a": 10.961, "b": 3.697, "c": 4.064}, "sites": [["Y", "4c", 0.1014, 0.25, 0.2467], ["O", "4c", 0.0165, 0.25, 0.7449], ["F", "4c", 0.2736, 0.25, 0.5884]], "relaxed_in": "r²SCAN", "starting_structure": "a calculated one from the Alexandria database"}, "values": {"highest_mode_slope_cm-1_per_GPa": 3.9, "highest_mode_gruneisen_parameter": 0.86, "least_gruneisen_parameter_of_modes_from_50_cm-1": -4.0, "modes": [{"frequency_cm-1": 72, "symmetry": "Au", "allowed_in": "neither Raman nor infrared", "gruneisen_parameter": 1.9, "slope_cm-1_per_GPa": 1.0, "kinetic_energy_and_motion": "Y 82%, O 15%"}, {"frequency_cm-1": 79, "symmetry": "B3u", "allowed_in": "infrared", "gruneisen_parameter": 0.5, "slope_cm-1_per_GPa": 0.3, "kinetic_energy_and_motion": "Y 83%, O 16%"}, {"frequency_cm-1": 82, "symmetry": "Ag", "allowed_in": "Raman", "gruneisen_parameter": -4.0, "slope_cm-1_per_GPa": -2.5, "kinetic_energy_and_motion": "F 95%"}, {"frequency_cm-1": 96, "symmetry": "B1u", "allowed_in": "infrared", "gruneisen_parameter": -4.0, "slope_cm-1_per_GPa": -3.0, "kinetic_energy_and_motion": "F 83%"}, {"frequency_cm-1": 133, "symmetry": "B3g", "allowed_in": "Raman", "gruneisen_parameter": 0.6, "slope_cm-1_per_GPa": 0.6, "kinetic_energy_and_motion": "Y 65%, F 34%"}, {"frequency_cm-1": 165, "symmetry": "B1g", "allowed_in": "Raman", "gruneisen_parameter": 1.0, "slope_cm-1_per_GPa": 1.3, "kinetic_energy_and_motion": "Y 98%"}, {"frequency_cm-1": 169, "symmetry": "B1u", "allowed_in": "infrared", "gruneisen_parameter": 1.9, "slope_cm-1_per_GPa": 2.4, "kinetic_energy_and_motion": "Y 79%, O 16%"}, {"frequency_cm-1": 176, "symmetry": "Ag", "allowed_in": "Raman", "gruneisen_parameter": 0.47, "slope_cm-1_per_GPa": 0.6, "kinetic_energy_and_motion": "Y 91%"}, {"frequency_cm-1": 188, "symmetry": "B2g", "allowed_in": "Raman", "gruneisen_parameter": 0.99, "slope_cm-1_per_GPa": 1.4, "kinetic_energy_and_motion": "Y 94%"}, {"frequency_cm-1": 205, "symmetry": "B2u", "allowed_in": "infrared", "gruneisen_parameter": 4.19, "slope_cm-1_per_GPa": 6.7, "kinetic_energy_and_motion": "F 84%; stretches Y–F"}, {"frequency_cm-1": 212, "symmetry": "B3g", "allowed_in": "Raman", "gruneisen_parameter": 3.86, "slope_cm-1_per_GPa": 6.4, "kinetic_energy_and_motion": "F 66%, Y 34%; stretches Y–F"}, {"frequency_cm-1": 215, "symmetry": "B2g", "allowed_in": "Raman", "gruneisen_parameter": 1.13, "slope_cm-1_per_GPa": 1.9, "kinetic_energy_and_motion": "Y 66%, F 34%"}, {"frequency_cm-1": 230, "symmetry": "B3u", "allowed_in": "infrared", "gruneisen_parameter": 0.84, "slope_cm-1_per_GPa": 1.5, "kinetic_energy_and_motion": "F 88%"}, {"frequency_cm-1": 248, "symmetry": "B2g", "allowed_in": "Raman", "gruneisen_parameter": 1.01, "slope_cm-1_per_GPa": 1.9, "kinetic_energy_and_motion": "F 77%, Y 17%"}, {"frequency_cm-1": 259, "symmetry": "Ag", "allowed_in": "Raman", "gruneisen_parameter": 2.25, "slope_cm-1_per_GPa": 4.5, "kinetic_energy_and_motion": "F 64%, O 32%; stretches Y–F"}, {"frequency_cm-1": 288, "symmetry": "Ag", "allowed_in": "Raman", "gruneisen_parameter": 1.06, "slope_cm-1_per_GPa": 2.4, "kinetic_energy_and_motion": "Y 98%"}, {"frequency_cm-1": 288, "symmetry": "Au", "allowed_in": "neither Raman nor infrared", "gruneisen_parameter": 2.8, "slope_cm-1_per_GPa": 6.3, "kinetic_energy_and_motion": "F 85%; stretches Y–F"}, {"frequency_cm-1": 295, "symmetry": "B1g", "allowed_in": "Raman", "gruneisen_parameter": 2.71, "slope_cm-1_per_GPa": 6.2, "kinetic_energy_and_motion": "F 99%; stretches Y–F"}, {"frequency_cm-1": 325, "symmetry": "B1u", "allowed_in": "infrared", "gruneisen_parameter": 2.35, "slope_cm-1_per_GPa": 5.9, "kinetic_energy_and_motion": "F 96%; stretches Y–F"}, {"frequency_cm-1": 327, "symmetry": "B3u", "allowed_in": "infrared", "gruneisen_parameter": 2.3, "slope_cm-1_per_GPa": 5.8, "kinetic_energy_and_motion": "F 77%; stretches Y–F"}, {"frequency_cm-1": 341, "symmetry": "B2u", "allowed_in": "infrared", "gruneisen_parameter": 1.06, "slope_cm-1_per_GPa": 2.8, "kinetic_energy_and_motion": "O 86%; stretches Y–O"}, {"frequency_cm-1": 347, "symmetry": "Au", "allowed_in": "neither Raman nor infrared", "gruneisen_parameter": 1.09, "slope_cm-1_per_GPa": 2.9, "kinetic_energy_and_motion": "O 77%; stretches Y–O"}, {"frequency_cm-1": 372, "symmetry": "B2g", "allowed_in": "Raman", "gruneisen_parameter": 1.25, "slope_cm-1_per_GPa": 3.6, "kinetic_energy_and_motion": "O 87%; stretches Y–O"}, {"frequency_cm-1": 389, "symmetry": "B1u", "allowed_in": "infrared", "gruneisen_parameter": 2.14, "slope_cm-1_per_GPa": 6.5, "kinetic_energy_and_motion": "O 84%; stretches Y–O"}, {"frequency_cm-1": 390, "symmetry": "B3u", "allowed_in": "infrared", "gruneisen_parameter": 2.17, "slope_cm-1_per_GPa": 6.6, "kinetic_energy_and_motion": "O 82%, Y 16%; stretches Y–O"}, {"frequency_cm-1": 411, "symmetry": "Ag", "allowed_in": "Raman", "gruneisen_parameter": 1.57, "slope_cm-1_per_GPa": 5.0, "kinetic_energy_and_motion": "O 67%, F 32%"}, {"frequency_cm-1": 468, "symmetry": "B2g", "allowed_in": "Raman", "gruneisen_parameter": 1.38, "slope_cm-1_per_GPa": 5.0, "kinetic_energy_and_motion": "F 74%, Y 18%; stretches Y–F"}, {"frequency_cm-1": 488, "symmetry": "B1g", "allowed_in": "Raman", "gruneisen_parameter": 0.95, "slope_cm-1_per_GPa": 3.6, "kinetic_energy_and_motion": "O 99%; stretches Y–O"}, {"frequency_cm-1": 488, "symmetry": "B3g", "allowed_in": "Raman", "gruneisen_parameter": 0.95, "slope_cm-1_per_GPa": 3.6, "kinetic_energy_and_motion": "O 99%; stretches Y–O"}, {"frequency_cm-1": 527, "symmetry": "B3u", "allowed_in": "infrared", "gruneisen_parameter": 0.98, "slope_cm-1_per_GPa": 4.0, "kinetic_energy_and_motion": "O 79%, F 18%; stretches Y–O"}, {"frequency_cm-1": 550, "symmetry": "Ag", "allowed_in": "Raman", "gruneisen_parameter": 1.36, "slope_cm-1_per_GPa": 5.8, "kinetic_energy_and_motion": "O 99%; stretches Y–O"}, {"frequency_cm-1": 551, "symmetry": "B2g", "allowed_in": "Raman", "gruneisen_parameter": 1.35, "slope_cm-1_per_GPa": 5.8, "kinetic_energy_and_motion": "O 98%; stretches Y–O"}, {"frequency_cm-1": 586, "symmetry": "B1u", "allowed_in": "infrared", "gruneisen_parameter": 0.86, "slope_cm-1_per_GPa": 3.9, "kinetic_energy_and_motion": "O 84%, Y 16%; stretches Y–O"}], "bulk_modulus_GPa": 129, "percent_change_of_axes_for_1_percent_of_volume": {"a": 0.34, "b": 0.29, "c": 0.37}}, "ground_state": {"method": "r²SCAN", "program": "dft", "energy_above_hull_meV_per_atom": 19, "magnetic_order": "none"}, "notes_on_the_results": {"notes": ["A separate calculation of its harmonic spectrum, by frozen waves, found no imaginary mode at its own wavevectors.", "The remaining notes are on the crystal's structure and ground state.", "The crystal lies 19 meV per atom above another structure of this formula, a measured one (COD 2106385) in space group R-3m."]}, "run_times": {"this_property": ["r²SCAN relaxation in a fixed cell, 8 runs (12 atoms, 240 k-points): from 5 s (1 step) to 16 s (5 steps) on 16 vCPUs, summing to 77 s.", "r²SCAN DFPT Γ-point phonons with their ground state, 3 runs (12 atoms, 60 k-points): 14 to 18 s each on 16 vCPUs (AMD EPYC), summing to 47 s.", "Together these used 33 vCPU-minutes."]}}